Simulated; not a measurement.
{"formula": "Sc2FeGe2", "space_group": "Pbam", "property": "orbital make-up of the electronic states", "method": {"name": "r²SCAN, with Löwdin's projections of the states", "program": "our DFT code", "known_error": "In our tests on 61 crystals, our DFT code and VASP agreed within 0.05 eV on a centre and 1 point on a share nine times in ten, but another choice of orbitals often changes a share by 10 to 60% of itself, and typically moves a centre by 0.1 eV, or by 0.3 for an early metal's d and 0.7 for a metal's p."}, "notes": ["Our DFT code projects the states on free atoms' orbitals, made orthogonal by Löwdin's method, and our own script averages over energy, so counts and shares are approximate.", "A shell's centre is the mean energy of the middle 80% of its filled states, over all its element's atoms, and its marks are the means around their 10% and 90% points. Its count includes its share of the bonds, so a formally empty shell has one too.", "Energies are from the Fermi level, and states are counted down to −12 eV, or −17 for Sc 3d, Ge 4s and Ge 4p. A shell may have gaps between its marks, so its centre is a mean and needn't be a level. Weight in a distant band can pull a mark far out, and the centre too.", "Densities of states are of both spins, and are converged to about 5%, except beside narrow peaks and in dips. Those at the Fermi level are averaged over about 0.1 eV, so beside a steep edge they take in its tail.", "The rest of the states lies in shells that aren't named, such as most elements' outer s, or in no orbital, as between the atoms. Most metals' empty p shells aren't projected on, so their neighbours' counts and shares take in part of that weight.", "The d shell of Sc is wide enough to take in part of the neighbours' states, so its weight in the filled states and at the Fermi level can be too high.", "The remaining notes are on the crystal's structure and ground state.", "r²SCAN puts the magnetic metals Cr, Fe and Co too low in energy beside many of their compounds, so one that has been made can seem unstable, most of all where that element is among its competing phases.", "r²SCAN can give a metal moments that are too large, or that the real one lacks, and can choose the wrong order."], "caution": "The crystal's structure or ground state is in some doubt; see the notes after the results.", "structure": {"cell": {"a": 6.425, "b": 6.624, "c": 4.091}, "sites": [["Sc", "4g", 0.1933, 0.35, 0], ["Fe", "2b", 0, 0, 0.5], ["Ge", "4h", 0.1344, 0.6411, 0.5]], "relaxed_in": "r²SCAN", "starting_structure": "a calculated one from the Alexandria database"}, "values": {"filled_shells": {"Sc 3d": {"electrons_per_atom": 1.9, "centre_eV": -1.96, "lower_mark_eV": -6.2, "upper_mark_eV": -0.3}, "Fe 3d": {"electrons_per_atom": 6.7, "centre_eV": -2.45, "lower_mark_eV": -3.9, "upper_mark_eV": -0.7}, "Ge 4s": {"electrons_per_atom": 1.4, "centre_eV": -9.14, "lower_mark_eV": -10.9, "upper_mark_eV": -5.5}, "Ge 4p": {"electrons_per_atom": 3.2, "centre_eV": -3.16, "lower_mark_eV": -6.1, "upper_mark_eV": -1.4}}, "states_at_the_fermi_level_per_eV_per_atom": 0.45, "mean_states_per_eV_per_atom_in_ranges_from_the_fermi_level": {"−1.5 to 0 eV": 0.6, "−0.3 to 0 eV": 0.42, "0 to 0.3 eV": 0.54, "0 to 1.5 eV": 0.56}, "shares_at_the_fermi_level_percent": {"Sc 3d": 53, "Fe 3d": 24, "Ge 4p": 13, "Ge 4s": 1, "the rest": 9}, "states_at_the_fermi_level_per_eV_per_atom_of_its_element": {"Sc 3d": 0.59, "Fe 3d": 0.54, "Ge 4s": 0.015, "Ge 4p": 0.14}}, "ground_state": {"method": "r²SCAN", "program": "our DFT code", "energy_above_hull_meV_per_atom": 74, "magnetic_order": "antiferromagnetic"}, "notes_on_the_results": {"notes": ["Within 1.5 eV of the Fermi level the density of states, per eV and atom and averaged over about 0.1 eV, is highest (1.03) at −0.75 eV. It stays above half of that from −1.08 to −0.43 eV. Within 1.5 eV of the Fermi level it is lowest (0.35) at −1.20 eV.", "The remaining notes are on the crystal's structure and ground state.", "The crystal's relaxation began in space group P4/mbm with 10 atoms in the primitive cell, and didn't keep that symmetry.", "Another structure of this formula, one built by analogy with a form of Sc₂FeSi₂, in space group C2/m, lies 30 meV per atom below the crystal.", "The pattern of the opposed spins is in doubt, since the order that was lowest in rougher runs seems to lack a change of structure by which the ground state gained.", "Against the structure on which the magnetic orders were first compared, the lowest one's relaxation strains the crystal by up to 2.4% and shifts atoms by up to 0.20 Å."]}, "run_times": {"this_property": ["Our DFT code, r²SCAN single point with density of states (20 atoms, 162 k-points, 800-point k-mesh for the density of states, spin-polarised): 5.3 min on 16 vCPUs (Intel Xeon)."]}}